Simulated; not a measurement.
{"formula": "C12H21ClO3Sn2", "space_group": "P-1", "property": "effective masses", "method": {"name": "r²SCAN+rVV10 without spin–orbit coupling or phonons, as the bare bands' conductivity masses, averaged over each edge's carriers at 300 K", "program": "The DFT code and BoltzTraP2 26.3.1"}, "notes": ["A carrier's mass is the harmonic mean over directions.", "The distance to the next band is the least at one k-point, among the states within 0.1 eV of the edge.", "A density-of-states mass gives the effective density of states at 300 K, and can lie under the conductivity mass where a band isn't parabolic.", "Values are capped at 50 mₑ. A heavier mass is only rough, and the interpolation's noise can make it far too light.", "Coordinates of k are in the reciprocal axes of the conventional cell.", "The remaining notes are on the crystal's structure and ground state.", "In a crystal of molecules, the gap in r²SCAN+rVV10 was typically 35 to 45% narrower than by G₀W₀ in our tests."], "caution": "Some of these results are doubtful; see the notes after them.", "values": {"electron_mass_mₑ": 0.69, "electron_masses_by_direction_mₑ": {"at 8° from [11−1]": 0.49, "at 14° from [111]": 0.85, "at 19° from [1−10]": 0.9}, "electron_density_of_states_mass_mₑ": 0.7, "effective_density_of_conduction_states_at_300_K_per_cm3": 1.5e+19, "conduction_bottom_at": "Γ", "distance_to_the_next_conduction_band_eV": 0.45, "hole_mass_mₑ": 37, "hole_masses_by_direction_mₑ": {"at 18° from b": 18, "at 13° from a": 48, "at 2° from the normal to the ab plane": "over 50"}, "hole_density_of_states_mass_mₑ": 11, "effective_density_of_valence_states_at_300_K_per_cm3": 9e+20, "valence_top_at": "zone-boundary point k = (0, 0.5, −0.5)", "distance_to_the_next_valence_band_eV": 0.03}, "structure": {"cell": {"a": 8.951, "b": 9.415, "c": 10.163, "alpha": 111.01, "beta": 96.64, "gamma": 94.8}, "sites": [["Sn", "2i", 0.0386, 0.1965, 0.2215], ["Sn", "2i", 0.1603, 0.476, 0.5819], ["H", "2i", -0.0166, 0.3011, 0.6678], ["H", "2i", 0.0292, 0.9245, 0.2471], ["H", "2i", 0.0714, 0.9528, 0.6257], ["H", "2i", 0.0972, 0.4434, 0.8225], ["H", "2i", 0.1105, 0.2808, 0.009], ["H", "2i", 0.1592, 0.0472, 0.8085], ["H", "2i", 0.1734, 0.2763, 0.7173], ["H", "2i", 0.1467, 0.6552, 0.1515], ["H", "2i", 0.2144, 0.4111, 0.1765], ["H", "2i", 0.2736, 0.2276, 0.0896], ["H", "2i", 0.2849, 0.8789, 0.3894], ["H", "2i", 0.323, 0.7432, 0.6217], ["H", "2i", 0.3572, 0.5994, 0.461], ["H", "2i", 0.3513, 0.5622, 0.981], ["H", "2i", 0.4075, 0.0401, 0.2035], ["H", "2i", 0.3745, 0.2873, 0.8794], ["H", "2i", 0.4503, 0.6098, 0.6285], ["H", "2i", 0.4581, 0.7922, 0.9414], ["H", "2i", 0.4166, 0.012, 0.8494], ["H", "2i", 0.4238, 0.078, 0.6309], ["H", "2i", 0.4634, 0.3789, 0.7753], ["C", "2i", 0.053, 0.9945, 0.7366], ["C", "2i", 0.0978, 0.3601, 0.7156], ["C", "2i", 0.177, 0.2908, 0.1095], ["C", "2i", 0.2357, 0.8401, 0.9695], ["C", "2i", 0.2654, 0.7029, 0.1774], ["C", "2i", 0.3351, 0.8161, 0.2973], ["C", "2i", 0.3455, 0.6253, 0.5725], ["C", "2i", 0.3756, 0.6709, 0.0717], ["C", "2i", 0.3901, 0.8159, 0.0278], ["C", "2i", 0.4724, 0.9444, 0.1663], ["C", "2i", 0.4933, 0.8605, 0.2737], ["C", "2i", 0.4734, 0.2959, 0.8274], ["O", "2i", 0.014, 0.3845, 0.3939], ["O", "2i", 0.1668, 0.9466, 0.0333], ["O", "2i", 0.1758, 0.738, 0.8462], ["Cl", "2i", 0.2826, 0.2267, 0.4255]], "relaxed_in": "r²SCAN+rVV10", "starting_structure": "a measured one from the Crystallography Open Database"}, "ground_state": {"method": "r²SCAN+rVV10", "program": "dft", "energy_above_hull_meV_per_atom": 150, "magnetic_order": "none"}, "notes_on_the_results": {"notes": ["Holes, whose edge lies at the zone-boundary point k = (0, 0.5, −0.5): 18.3 mₑ at 18° from b, 48.2 at 13° from a and 190 at 2° from the normal to the ab plane, with a harmonic mean of 37.2. Their density-of-states mass, with all bands and valleys, is 10.9 mₑ. At the edge's own wavevector, the next band lies 0.17 eV lower. Among the states within 0.1 eV of the edge, that vertical distance falls to about 0.03 eV.", "The remaining notes are on the crystal's structure and ground state.", "Its volume ends 7% smaller than in the measured structure from which it began. The calculation leaves out thermal and zero-point expansion."], "on_the_method": {"known_error": "We have no test on crystals of molecules or on bands as narrow as its holes', whose masses depend strongly on the functional, and whose real carriers often hop as small polarons."}}, "run_times": {"this_property": ["r²SCAN+rVV10 single point with band energies, 5 runs (78 atoms, 18 k-points): from 48 s to 2.8 min (both of those: bands at 320 k-points) on 16 vCPUs, summing to 7.8 min.", "BoltzTraP2, band interpolation and Boltzmann transport (78 atoms, 4 bands, 448 irreducible k-points): 4 s on 4 vCPUs (Intel Xeon).", "Together these used 2.1 vCPU-hours."]}}